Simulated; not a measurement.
{"formula": "TiS5", "space_group": "Cmcm", "property": "band gap", "method": {"name": "HSE06, without phonons or spin–orbit coupling", "program": "dft", "known_error": "In our tests HSE06 closed several narrow gaps, of up to 0.3 eV, and an optical one of 0.75 eV. A zero can also be false where the real crystal has a lower symmetry."}, "notes": ["The calculation keeps the crystal's symmetry, so it could miss a gap that needs orbitals or charges to order, or atoms to pair."], "caution": "The crystal's structure or ground state is in some doubt; see the notes after the results.", "structure": {"cell": {"a": 3.345, "b": 12.825, "c": 11.354}, "sites": [["Ti", "4c", 0, 0.1802, 0.25], ["S", "4c", 0, 0.8197, 0.25], ["S", "8f", 0, 0.2794, 0.0581], ["S", "8f", 0, 0.436, 0.6595]], "relaxed_in": "r²SCAN+rVV10", "starting_structure": "a calculated one from the Open Quantum Materials Database"}, "values": {"band_gap_eV": 0.0}, "ground_state": {"method": "r²SCAN+rVV10", "program": "dft", "energy_above_hull_meV_per_atom": 103, "band_gap_eV": 0.0, "magnetic_order": "none"}, "notes_on_the_results": {"notes": ["The bands touch, cross or nearly do, so any gap is under 0.05 eV.", "The band edges aren't followed once the gap has closed, so how far the bands overlap or have crossed is unknown.", "The remaining notes are on the crystal's structure and ground state.", "The ground state's bands, in r²SCAN+rVV10, touch or overlap only slightly, and that functional can close a real gap."]}, "run_times": {"this_property": ["HSE06 single point with band energies, 7 runs (12 atoms, 96 k-points): from 27 s (bands at 9 k-points) to 36 s (bands at 10 k-points) on 16 vCPUs (AMD EPYC), summing to 3.8 min.", "HSE06 single point (12 atoms, 96 k-points): 64 s on 16 vCPUs (AMD EPYC).", "Together these used 78 vCPU-minutes."]}}